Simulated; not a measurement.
{"formula": "Mn2Rh3Ga", "space_group": "Cmmm", "property": "relaxed structure and formation energy", "method": {"name": "r²SCAN", "program": "dft", "known_error": "On magnetic metals in our tests, it missed measured formation enthalpies by 0.08 eV per atom and volumes by 2% on average. Its competing phases and elements may have used any of our builds. Put on one zero, their energies agreed within 0.13 meV per atom in nine of ten, but about one magnetic run in fifty ended in another state."}, "notes": ["A learned potential took the relaxation's first steps, and DFT finished it. No distortion of lower symmetry was looked for, except any that an order of spins or orbitals brings, so the crystal may be unstable against one.", "The hull is built from a list of measured and predicted phases of these elements, in the same method. Most of those were relaxed by a learned potential and then loosely by DFT, which in a few left the potential's cell as it was.", "In our tests the cohesive energies of 22 transition metals missed by 0.4 eV per atom on average, and a compound carries its elements' errors in proportion.", "The states at the Fermi level are averaged over about 0.1 eV.", "A label such as Mn1 counts that element's sites, in the structure's order.", "The formation energy is relative to antiferromagnetic δ-Mn (lower in r²SCAN than its usual form), fcc Rh and α-Ga.", "Our list of phases has no other structure of this formula, so none was compared.", "r²SCAN can give a metal moments that are too large, or that the real one lacks, and can choose the wrong order.", "r²SCAN's large moments on Mn made several metals' volumes over 5% too large in our tests."], "values": {"formation_energy_eV_per_atom": -0.588, "energy_above_hull_meV_per_atom": 6, "cohesive_energy_eV_per_atom": 4.86, "band_gap_eV": 0.0, "states_at_fermi_level_per_eV_per_atom": 0.37, "unenhanced_sommerfeld_coefficient_mJ_per_K2_per_mol_of_atoms": 0.87, "density_g_per_cm3": 9.78, "volume_Å3_per_atom": 13.82, "magnetic_order": "antiferromagnetic", "kind_of_order_is_decided_in_this_method": true, "net_moment_μB_per_formula_unit": 0.0, "dimensions_of_bonding": 3, "is_polar": false, "nearest_neighbours_Å": {"Rh–Ga": 2.56, "Mn–Rh": 2.61}, "neighbours": {"Mn1": "8 Rh (4 at 2.62 and 4 at 2.68 Å) and 6 Mn (4 at 3.01 and 2 at 3.06 Å)", "Mn2": "8 Rh (4 at 2.61 and 4 at 2.62 Å), 4 Ga at 2.95 Å and 2 Mn at 3.06 Å", "Mn3": "8 Rh (2 at 2.62, 2 at 2.64 and 4 at 2.65 Å), 4 Mn (2 at 2.99 and 2 at 3.01 Å) and 2 Ga at 3.06 Å", "Rh1": "2 Ga at 2.56 Å, 6 Mn (2 at 2.61, 2 at 2.62 and 2 at 2.64 Å) and 6 Rh (4 at 3.03, 1 at 3.05 and 1 at 3.07 Å)", "Rh2": "3 Ga (2 at 2.59 and 1 at 2.62 Å), 5 Mn (2 at 2.62, 2 at 2.65 and 1 at 2.68 Å) and 5 Rh (1 at 2.95, 2 at 2.96 and 2 at 3.03 Å)", "Ga": "8 Rh (2 at 2.56, 4 at 2.59 and 2 at 2.62 Å) and 4 Mn (2 at 2.95 and 2 at 3.06 Å)"}, "shortest_distances_of_other_pairs_Å": {"Ga–Ga": 3.11}, "lowest_mixture_of_other_formulas": [{"formula": "Rh2MnGa", "space_group": "Fm-3m", "share_of_atoms": 0.667, "formation_energy_eV_per_atom": -0.681, "structure_is_from": "the Materials Project"}, {"formula": "MnRh", "space_group": "Pm-3m", "share_of_atoms": 0.333, "formation_energy_eV_per_atom": -0.42, "structure_is_from": "the Materials Project"}], "energy_above_that_mixture_meV_per_atom": 6}, "structure": {"cell": {"a": 4.24, "b": 12.771, "c": 6.127}, "sites": [["Mn", "2a", 0, 0, 0], ["Mn", "2d", 0, 0, 0.5], ["Mn", "4i", 0, 0.3323, 0], ["Rh", "4l", 0, 0.5, 0.2507], ["Rh", "8n", 0, 0.1694, 0.2591], ["Ga", "4j", 0, 0.3393, 0.5]], "relaxed_in": "r²SCAN", "before_relaxation": {"source": "a calculated one from the Alexandria database", "space_group": "Cmmm", "cell": {"a": 4.299, "b": 12.895, "c": 6.061}, "sites": [["Mn", "2a", 0, 0, 0], ["Mn", "2d", 0, 0, 0.5], ["Mn", "4i", 0, 0.3328, 0], ["Rh", "4l", 0, 0.5, 0.2484], ["Rh", "8n", 0, 0.1679, 0.2535], ["Ga", "4j", 0, 0.3379, 0.5]]}}, "run_times": {"relaxation_and_ground_state": ["The learned potential PET-OMat, first guess at the structure, which DFT may not use (12 atoms): 10 s on 4 vCPUs (AMD EPYC).", "r²SCAN single point (12 atoms, 72 k-points, spin-polarised): 8 s on 4 vCPUs (AMD EPYC).", "r²SCAN single point, 27 runs (spin-polarised): from 8 s (12 atoms, 270 k-points, light settings) to 51 s (24 atoms, 192 k-points, light settings) on 16 vCPUs, summing to 10 min.", "r²SCAN relaxation, 2 runs (spin-polarised, 5 steps): 16 s (12 atoms, 216 k-points) and 27 s (24 atoms, 120 k-points) on 16 vCPUs (AMD EPYC).", "r²SCAN single point with band energies (24 atoms, 270 k-points, bands at 130 k-points, spin-polarised): 72 s on 16 vCPUs (Intel Xeon).", "Together these used 3.2 vCPU-hours."]}}